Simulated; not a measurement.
{"formula": "Li3MnSb4O12", "space_group": "P1", "property": "Bader charges", "method": {"name": "r²SCAN+U (U = 1.7 eV on Mn), with Bader's analysis of the density", "program": "our DFT code", "known_error": "In our tests on over 100 crystals, our DFT code's and VASP's mean charges of an element differed by 0.01 e in the median, and by about 0.3 e at most, in perchlorates, where our DFT code's match a calculation with all the electrons."}, "notes": ["Sites are numbered by element in the order of the structure's list, and are given only where an element's atoms differ by 0.05 e or more.", "A Bader charge is not an oxidation state: in a salt it's usually smaller, and in an alloy it also counts how the atoms share the space.", "Our own script averages the atoms' charges, and gives any maximum of the density on a bond between two like atoms of a non-metal or metalloid to those atoms.", "Electrons between the atoms, as in an electride, count as an atom's unless the density has a maximum there.", "The values leave out spin–orbit coupling.", "The remaining notes are on the crystal's structure and ground state.", "r²SCAN+U can choose the wrong magnetic order, or give one to a crystal that really has none."], "caution": "The crystal's structure or ground state is in some doubt; see the notes after the results.", "values": {"mean_charges_e": {"Li": 0.91, "Mn": 1.53, "Sb": 2.95, "O": -1.34}, "charges_of_unlike_sites_e": {"Sb1": 2.96, "Sb2": 2.92, "Sb3": 2.98, "Sb4": 2.93}, "mean_basin_volumes_Å3": {"Li": 3.1, "Mn": 10.0, "Sb": 9.6, "O": 13.5}}, "structure": {"cell": {"a": 5.237, "b": 5.516, "c": 7.617, "alpha": 85.92, "beta": 89.97, "gamma": 89.97}, "sites": [["Li", "1a", 0, 0, 0], ["Li", "1a", 0.0006, 0.0048, 0.4985], ["Li", "1a", 0.4971, 0.5169, 0.0035], ["Mn", "1a", 0.498, 0.506, 0.495], ["Sb", "1a", 0.4991, 0.9506, 0.2115], ["Sb", "1a", 0.5011, 0.9396, 0.7221], ["Sb", "1a", 0.9965, 0.4414, 0.2109], ["Sb", "1a", 0.9986, 0.4364, 0.7245], ["O", "1a", 0.1331, 0.4185, 0.9666], ["O", "1a", 0.1776, 0.1203, 0.2712], ["O", "1a", 0.1991, 0.7335, 0.6407], ["O", "1a", 0.3014, 0.2365, 0.6439], ["O", "1a", 0.3174, 0.6213, 0.2635], ["O", "1a", 0.3663, 0.9184, 0.9657], ["O", "1a", 0.6233, 0.9138, 0.4632], ["O", "1a", 0.6704, 0.6062, 0.7673], ["O", "1a", 0.6902, 0.2506, 0.1392], ["O", "1a", 0.8006, 0.7439, 0.1388], ["O", "1a", 0.8263, 0.1083, 0.7711], ["O", "1a", 0.8788, 0.4152, 0.4641]], "relaxed_in": "r²SCAN+U (U = 1.7 eV on Mn)", "starting_structure": "a calculated one from the Alexandria database"}, "ground_state": {"method": "r²SCAN+U", "program": "our DFT code", "energy_above_hull_meV_per_atom": 74, "magnetic_order": "antiferromagnetic", "kind_of_order_is_decided_in_this_method": false}, "notes_on_the_results": {"notes": ["The remaining notes are on the crystal's structure and ground state.", "The magnetic order is undecided, since the lowest states are too close to rank with confidence.", "The ground state's Fermi level lies about 1.5 eV above a gap of about 0.8 eV, with 2 electrons between them for every 40 atoms.", "The crystal comes out as a metal with its U, which suits insulators: a U favours moments, and an order of charges or orbitals that would open a gap can be missed."]}, "run_times": {"this_property": ["Our DFT code, r²SCAN+U single point with Bader charges (40 atoms, 245 k-points, spin-polarised): 6.4 min on 16 vCPUs (Intel Xeon)."]}}